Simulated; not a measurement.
{"formula": "AgCuHgSnS4", "space_group": "I-4", "property": "phonon spectrum", "method": {"name": "harmonic phonons by finite displacements in r²SCAN", "program": "The DFT code for the forces and phonopy 4.13 for the interpolation, with our own scripts for the force constants and sums", "known_error": "In our tests on crystals that r²SCAN makes metals without moments, the entropy at 298 K was typically 2% from the measured one and at worst 13% too low (13 crystals), the highest optical frequency at Γ, without any longitudinal shift, typically 4% and at worst 14% (14), and the zone's boundary wasn't tested."}, "notes": ["The force constants are from frozen waves at 4 distinct wavevectors, on a superlattice that is at least 11 Å across.", "The electrons are smeared by 0.15 eV, which weakens any anomaly that comes from the Fermi surface.", "The sums over the modes are given whether or not the crystal survives to each temperature, and leave out anharmonicity, thermal expansion and the electrons' part.", "The k-points can move a metal's low modes far: in our tests a denser mesh raised one by half in one metal, and made a large imaginary one real in another.", "An instability that the Fermi surface causes between the calculated wavevectors could be missed, as could a weak one to a uniform strain.", "The Debye temperature is that of a Debye spectrum with the same mean frequency, and can lie far from the usual one, which rests on the sound waves.", "The dispersion's lines are in the reciprocal axes of the conventional cell, and run from Γ up to the wave that doubles the primitive cell. A point with * is interpolated, which is least sure for the lowest branches, and can make a real mode imaginary.", "Wavevectors q are in the reciprocal axes of the conventional cell.", "The values leave out spin–orbit coupling.", "The remaining notes are on the crystal's structure and ground state.", "r²SCAN puts Cu's and Ag's filled d levels too high, so such a compound's gap is typically 0.6 to 1.1 eV too narrow, and can close."], "caution": "Some of these results are doubtful; see the notes after them.", "values": {"has_imaginary_modes": false, "highest_frequency_cm-1": 345, "optical_frequencies_at_gamma_cm-1": [32, 32, 45, 49, 77, 77, 122, 122, 131, 208, 208, 220, 244, 244, 246, 270, 278, 312, 319, 319, 334], "frequencies_at_zone_boundary_cm-1": {"q = (0, 0, 1)": [28, 28, 37, 40, 43, 43, 72, 72, 102, 107, 130, 130, 217, 217, 233, 239, 242, 242, 267, 276, 311, 318, 318, 345], "q = (1/2, 1/2, 0)": [29, 31, 32, 37, 42, 45, 70, 70, 108, 113, 128, 128, 211, 214, 222, 226, 243, 261, 267, 274, 313, 316, 322, 342], "q = (1/2, 0, 1/2)": [31, 34, 40, 45, 54, 58, 69, 78, 100, 114, 123, 128, 202, 222, 231, 239, 253, 258, 262, 270, 302, 323, 332, 338]}, "dispersion_cm-1": {"(ζ, 0, 0)": {"ζ = 0": [0, 0, 0, 32, 32, 45, 49, 77, 77, 122, 122, 131, 208, 208, 220, 244, 244, 246, 270, 278, 312, 319, 319, 334], "ζ = 1/4*": [24, 29, 35, 36, 48, 52, 56, 76, 78, 120, 122, 132, 205, 218, 225, 237, 247, 250, 268, 276, 306, 321, 328, 333], "ζ = 1/2*": [30, 36, 39, 44, 54, 61, 67, 78, 96, 116, 122, 129, 201, 223, 231, 239, 254, 258, 260, 271, 302, 323, 333, 338], "ζ = 3/4*": [33, 36, 38, 41, 47, 51, 71, 75, 106, 109, 125, 129, 209, 221, 227, 239, 248, 255, 266, 272, 302, 320, 332, 341], "ζ = 1": [28, 28, 37, 40, 43, 43, 72, 72, 102, 107, 130, 130, 217, 217, 233, 239, 242, 242, 267, 276, 311, 318, 318, 345]}, "(ζ, ζ, 0)": {"ζ = 0": [0, 0, 0, 32, 32, 45, 49, 77, 77, 122, 122, 131, 208, 208, 220, 244, 244, 246, 270, 278, 312, 319, 319, 334], "ζ = 1/8*": [18, 22, 32, 34, 41, 47, 53, 76, 77, 121, 122, 132, 210, 210, 222, 240, 244, 250, 268, 277, 309, 319, 325, 333], "ζ = 1/4*": [31, 32, 33, 36, 49, 56, 65, 77, 81, 118, 123, 133, 210, 213, 228, 234, 246, 255, 263, 277, 307, 319, 330, 334], "ζ = 3/8*": [30, 32, 35, 39, 45, 50, 68, 73, 99, 115, 125, 132, 211, 213, 225, 229, 247, 258, 264, 275, 310, 319, 324, 340], "ζ = 1/2": [29, 31, 32, 37, 42, 45, 70, 70, 108, 113, 128, 128, 211, 214, 222, 226, 243, 261, 267, 274, 313, 316, 322, 342]}, "(0, 0, ζ)": {"ζ = 0": [0, 0, 0, 32, 32, 45, 49, 77, 77, 122, 122, 131, 208, 208, 220, 244, 244, 246, 270, 278, 312, 319, 319, 334], "ζ = 1/4*": [12, 12, 26, 34, 34, 45, 50, 76, 76, 123, 123, 130, 209, 209, 221, 244, 244, 245, 269, 278, 312, 319, 319, 335], "ζ = 1/2*": [22, 22, 37, 37, 37, 44, 64, 75, 75, 126, 126, 127, 213, 213, 225, 243, 243, 244, 268, 277, 311, 318, 318, 339], "ζ = 3/4*": [27, 27, 37, 41, 41, 41, 73, 73, 86, 118, 129, 129, 216, 216, 230, 241, 242, 242, 267, 276, 311, 318, 318, 343], "ζ = 1": [28, 28, 37, 40, 43, 43, 72, 72, 102, 107, 130, 130, 217, 217, 233, 239, 242, 242, 267, 276, 311, 318, 318, 345]}}, "density_of_states": {"bin_width_cm-1": 20, "percent_of_modes": [0, 14, 11, 9, 2, 5, 9, 0, 0, 0, 7, 9, 8, 9, 0, 6, 9, 1]}, "mean_frequency_cm-1": 169, "mean_frequency_by_element_cm-1": {"Ag": 68, "Cu": 114, "Hg": 53, "Sn": 138, "S": 246}, "debye_temperature_of_the_mean_frequency_K": 325, "widest_gap_cm-1": 68, "branch_groups": [{"branches": 12, "range_cm-1": [0, 133], "kinetic_energy_percent": {"Hg": 24, "Ag": 24, "Cu": 22, "Sn": 20, "S": 11}}, {"branches": 8, "range_cm-1": [201, 278], "kinetic_energy_percent": {"S": 90}}, {"branches": 4, "range_cm-1": [301, 345], "kinetic_energy_percent": {"S": 86, "Sn": 13}}], "zero_point_energy_meV_per_atom": 31.5, "vibrational_free_energy_meV_per_atom": {"50 K": 30, "100 K": 24, "200 K": 0, "298 K": -34, "600 K": -182, "1000 K": -437}, "vibrational_entropy_J_per_K_mol_atoms": {"50 K": 7.6, "100 K": 16.1, "200 K": 29.0, "298 K": 37.9, "600 K": 54.7, "1000 K": 67.3}, "isochoric_heat_capacity_J_per_K_mol_atoms": {"50 K": 9.3, "100 K": 15.5, "200 K": 21.3, "298 K": 23.2, "600 K": 24.5, "1000 K": 24.8}, "isochoric_specific_heat_at_298_K_J_per_g_K": 0.299, "mean_on_site_force_constant_N_per_m": {"Ag": 46, "Cu": 62, "Hg": 59, "Sn": 200, "S": 124}, "rms_displacement_along_one_axis_at_298_K_Å": {"Ag": 0.177, "Cu": 0.143, "Hg": 0.161, "Sn": 0.104, "S": 0.119}, "rms_displacement_along_one_axis_at_0_K_Å": {"Ag": 0.056, "Cu": 0.055, "Hg": 0.046, "Sn": 0.04, "S": 0.053}, "rms_displacement_by_axis_at_298_K_Å": {"Ag": {"c": 0.196, "perpendicular to c": 0.167}, "Cu": {"c": 0.141, "perpendicular to c": 0.145}, "Hg": {"c": 0.169, "perpendicular to c": 0.157}, "Sn": {"c": 0.106, "perpendicular to c": 0.102}, "S": {"c": 0.119, "perpendicular to c": 0.118}}}, "structure": {"cell": {"a": 5.737, "c": 11.142}, "sites": [["Ag", "2a", 0, 0, 0], ["Cu", "2b", 0, 0, 0.5], ["Hg", "2c", 0, 0.5, 0.25], ["Sn", "2d", 0, 0.5, 0.75], ["S", "8g", 0.2199, 0.2426, 0.6176]], "relaxed_in": "r²SCAN", "starting_structure": "a calculated one from the Open Quantum Materials Database"}, "ground_state": {"method": "r²SCAN", "program": "dft", "energy_above_hull_meV_per_atom": 2, "magnetic_order": "none"}, "notes_on_the_results": {"notes": ["The zone's boundary is listed only where a wave doubles the cell. The softest mode there has 74% of its kinetic energy on Hg and 13% on Ag, and moves the atoms mostly perpendicular to c. Hg moves furthest.", "It's calculated as a metal, without LO–TO splitting, so if the real crystal has a gap, the top of each band of modes may be too low."]}, "run_times": {"this_property": ["r²SCAN single point (8 atoms, 576 k-points): 27 s on 4 vCPUs (AMD EPYC).", "r²SCAN single point, 58 runs: from 15 s (8 atoms, 576 k-points) to 57 s (16 atoms, 288 k-points) on 16 vCPUs (AMD EPYC), summing to 40 min.", "phonopy, phonon spectrum and thermal properties from given force constants (8 atoms): 2 s on 4 vCPUs (AMD EPYC).", "phonopy, phonon density of states from given force constants (8 atoms): 2 s on 4 vCPUs (AMD EPYC).", "phonopy, phonon dispersion from given force constants (8 atoms): 2 s on 4 vCPUs (AMD EPYC).", "Together these used 11 vCPU-hours."]}}